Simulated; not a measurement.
{"formula": "CuCr3(PO4)4", "space_group": "Pm", "property": "relaxed structure and formation energy", "method": {"name": "r²SCAN+U (U = 1 eV on Cr)", "program": "dft", "known_error": "On oxides and halides with a U in our tests, it missed measured formation enthalpies by 0.03 eV per atom and volumes by 1% on average. Its competing phases and elements may have used any of our builds. Put on one zero, their energies agreed within 0.13 meV per atom in nine of ten, but about one magnetic run in fifty ended in another state."}, "notes": ["A learned potential took the relaxation's first steps, and DFT finished it. No distortion of lower symmetry was looked for, except any that an order of spins or orbitals brings, so the crystal may be unstable against one.", "The hull is built from a list of measured and predicted phases of these elements, in the same method. Most of those were relaxed by a learned potential and then loosely by DFT, which in a few left the potential's cell as it was.", "The energies of the metals with a U, and of O₂, F₂ and Cl₂, each have a shift that is fitted to measured formation enthalpies.", "A label such as Cr1 counts that element's sites, in the structure's order.", "The formation energy is relative to fcc Cu, Cr's fitted energy, black P (measured enthalpies usually start from red P or else from white P, which lies higher) and O₂'s fitted energy.", "Our list of phases has no other structure of this formula, so none was compared.", "r²SCAN binds monovalent Cu in oxides too weakly against divalent Cu and the metal, by about 0.1 eV for each Cu atom in our test against measurement. So it makes Cu₂O unstable against CuO and Cu, though the real one is stable.", "r²SCAN+U can choose the wrong magnetic order, or give one to a crystal that really has none."], "caution": "Some of these results are doubtful; see the notes after them.", "values": {"formation_energy_eV_per_atom": -2.251, "energy_above_hull_meV_per_atom": 41, "band_gap_eV": 0.07, "gap_is_direct": true, "least_direct_gap_eV": 0.07, "density_g_per_cm3": 3.89, "volume_Å3_per_atom": 10.66, "magnetic_order": "ferrimagnetic", "kind_of_order_is_decided_in_this_method": false, "net_moment_μB_per_formula_unit": 7.0, "dimensions_of_bonding": 3, "is_polar": true, "nearest_neighbours_Å": {"P–O": 1.5, "Cu–O": 1.89, "Cr–O": 1.91}, "neighbours": {"Cu": "6 O at 1.89 to 2.17 Å [CuO₆ octahedron, uneven bonds, angles 68 to 108°]", "Cr1 and Cr3": "6 O at 1.92 to 2.05 Å [CrO₆ octahedron, angles 71 to 107°]", "Cr2": "6 O at 1.91 to 2.02 Å [CrO₆ octahedron, angles 71 to 109°]", "P1, P2, P3 and P4": "4 O at 1.50 to 1.58 Å", "O1, O3, O5, O6, O7 and O8": "1 P at 1.51 to 1.52 Å and 1 Cr at 1.91 to 1.95 Å (P–O–Cr 133 to 138°)", "O2 and O4": "1 P at 1.50 to 1.51 Å and 1 Cu at 1.89 to 1.92 Å (P–O–Cu 131 to 133°)", "O9 and O12": "1 P at 1.58 Å and 2 Cr at 2.02 to 2.05 Å", "O10 and O11": "1 P at 1.57 Å, 1 Cr at 1.97 to 2.02 Å and 1 Cu at 2.03 to 2.17 Å"}, "shortest_distances_of_other_pairs_Å": {"Cu–Cr": 3.66, "Cr–Cr": 3.68}, "lowest_mixture_of_other_formulas": [{"formula": "CuCr2(P2O7)2", "space_group": "P2_1/c", "share_of_atoms": 0.583, "formation_energy_eV_per_atom": -2.324, "structure_is_by_analogy": true}, {"formula": "CrPO4", "space_group": "Imma", "share_of_atoms": 0.333, "formation_energy_eV_per_atom": -2.47, "structure_is_from": "the Materials Project"}, {"formula": "CuCrO4", "space_group": "Cmcm", "share_of_atoms": 0.083, "formation_energy_eV_per_atom": -1.363, "structure_is_from": "the Materials Project"}], "energy_above_that_mixture_meV_per_atom": 41}, "structure": {"cell": {"a": 4.689, "b": 5.628, "c": 9.693, "beta": 90.45}, "sites": [["Cu", "1a", -0.0637, 0, 0.0265], ["Cr", "1a", 0.3207, 0, 0.5295], ["Cr", "1b", 0.4288, 0.5, 0.0697], ["Cr", "1b", 0.8196, 0.5, 0.5683], ["P", "1a", 0.4801, 0, 0.2101], ["P", "1a", 0.7611, 0, 0.7131], ["P", "1b", 0.2545, 0.5, 0.3853], ["P", "1b", 0.9943, 0.5, 0.8884], ["O", "1a", 0.0781, 0, 0.6875], ["O", "1a", 0.1598, 0, 0.1898], ["O", "1a", 0.5475, 0, 0.3633], ["O", "1a", 0.6968, 0, 0.8648], ["O", "1b", 0.0512, 0.5, 0.7354], ["O", "1b", 0.1879, 0.5, 0.2328], ["O", "1b", 0.5724, 0.5, 0.4099], ["O", "1b", 0.6777, 0.5, 0.9148], ["O", "2c", 0.1021, 0.2891, 0.4632], ["O", "2c", 0.1549, 0.2906, 0.9636], ["O", "2c", 0.6293, 0.215, 0.1369], ["O", "2c", 0.6055, 0.2106, 0.6344]], "relaxed_in": "r²SCAN+U (U = 1 eV on Cr)", "before_relaxation": {"source": "a calculated one from the Alexandria database", "space_group": "Pm", "cell": {"a": 4.824, "b": 5.841, "c": 9.935, "beta": 92.1}, "sites": [["Cu", "1a", 0, 0, 0], ["Cr", "1a", 0.3289, 0, 0.5234], ["Cr", "1b", 0.4209, 0.5, 0.0789], ["Cr", "1b", 0.8289, 0.5, 0.5677], ["P", "1a", 0.48, 0, 0.2006], ["P", "1a", 0.7879, 0, 0.7016], ["P", "1b", 0.2595, 0.5, 0.3886], ["P", "1b", 0.9643, 0.5, 0.8932], ["O", "1a", 0.0977, 0, 0.6799], ["O", "1a", 0.1598, 0, 0.1715], ["O", "1a", 0.5231, 0, 0.3543], ["O", "1a", 0.7395, 0, 0.8532], ["O", "1b", 0.0288, 0.5, 0.7443], ["O", "1b", 0.1841, 0.5, 0.2391], ["O", "1b", 0.5732, 0.5, 0.4121], ["O", "1b", 0.6576, 0.5, 0.9183], ["O", "2c", 0.1133, 0.295, 0.466], ["O", "2c", 0.1336, 0.3017, 0.9689], ["O", "2c", 0.6123, 0.215, 0.1369], ["O", "2c", 0.6262, 0.2043, 0.6271]]}}, "notes_on_the_results": {"notes": ["Through its 6 O, Cu shares an edge with 1 P, and corners with 4 Cr and 4 P. Through their 6 O, Cr1 and Cr3 each share an edge with 1 P, and corners with 4 Cr (Cr–O–Cr 129°) and 4 P. Through its 6 O, Cr2 shares an edge with 1 P, and corners with 4 Cu and 4 P. Through its 4 O, each P shares edges with 0 to 1 Cu and 0 to 1 Cr, and corners with 0 to 2 Cu and 2 to 4 Cr.", "The magnetic order is undecided, since the lowest states are too close to rank with confidence.", "Occupations of the d shells' natural orbitals, out of 1 for each spin, with U = 1 eV on Cr: Cr1, majority 0.98, 0.97, 0.96, 0.29, 0.28 and minority 0.23, 0.20, 0.09 × 2, 0.07; Cr2, majority 0.97, 0.91, 0.90, 0.31, 0.30 and minority 0.25, 0.23, 0.10 × 2, 0.09; Cr3, majority 0.98 × 2, 0.97, 0.29, 0.28 and minority 0.23, 0.20, 0.09, 0.08, 0.07.", "The electrons with a U may settle in several states, and this is the lowest that a search found in this cell.", "The band gap is direct, at the zone-boundary point k = (0, 0.5, 0). Both edges of the gap belong to the majority spin. Here k is in the reciprocal axes of the conventional cell.", "The crystal has moments on Cu, which has no U, and in our tests on such compounds so narrow a gap in r²SCAN+U was typically a seventh of HSE06's."]}, "run_times": {"relaxation_and_ground_state": ["The learned potential PET-OMat, first guess at the structure, which DFT may not use (24 atoms): 11 s on 4 vCPUs (AMD EPYC).", "r²SCAN+U single point, 5 runs (24 atoms): from 23 s (24 k-points, spin-polarised, light settings) to 56 s (36 k-points, spin-polarised) on 4 vCPUs (AMD EPYC), summing to 3.3 min.", "r²SCAN+U single point, 76 runs (spin-polarised): from 12 s (24 atoms, 72 k-points, light settings) to 3.5 min (48 atoms, 180 k-points) on 16 vCPUs, summing to 48 min.", "r²SCAN+U search for the lowest filling of the orbitals, 2 runs (24 atoms, 12 k-points, spin-polarised, light settings): 26 s to 2.7 min each on 4 vCPUs (AMD EPYC).", "r²SCAN+U relaxation, 5 runs (spin-polarised): from 64 s (24 atoms, 144 k-points, 6 steps) to 2.8 min (24 atoms, 144 k-points, 8 steps) on 16 vCPUs, summing to 10 min.", "r²SCAN+U single point with band energies, 2 runs (24 atoms, 360 k-points, spin-polarised): 70 s (bands at 5 k-points) and 1.9 min (bands at 258 k-points) on 16 vCPUs (AMD EPYC).", "Together these used 17 vCPU-hours."]}}